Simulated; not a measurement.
{"material": "amorphous Ba₀.₈Ta₀.₂O₁.₃ on GaN", "family": "amorphous insulators on GaN and silicon carbide", "design": {"channel": "GaN", "host": "Ba", "guest": "Ta", "share": 0.2, "nitrogen": 0}, "what": "one periodic stack of amorphous Ba₀.₈Ta₀.₂O₁.₃ and GaN(0001), with two interfaces", "formula": "Ba32Ga120Ta8H18N120O61", "method": "Quenched from the melt with the learned potential PET-MAD, and partly relaxed in r²SCAN with the channel's inner planes held. The barriers use this stack's line-up, HSE06 edges for the channel, and dielectric-dependent PBE0 edges for the vibrating glass. The channel is two mirrored halves, whose backs are capped with hydrogen and face each other across a gap.", "check_against_measurements": {"summary": "Barriers for holes were compared with 18 photoemission values from three groups, mostly of simple oxides on GaN. A change of insulator within one group's values was 0.63 eV off, against 1.03 eV for predicting no change, but among the metal oxides alone it was hardly better than predicting no change. Barriers for electrons failed the same check (1.6 eV off, no better than no change), and oxynitrides, the interface's own dipole and the other properties are unchecked.", "properties": {"barrier for holes": {"bar": "missed, with an error in a change of 0.63 eV, where 0.5 was allowed and predicting no change gives 1.03", "least_change_taken_as_resolved": "0.65 eV"}}, "failed": {"barrier for electrons": "an error in a change of 1.63 eV, against a bar of 0.50 and 1.60 for predicting no change"}}, "known_limit": "Against 12 measured cases on GaN and SiC, ten of this method's conduction edges were within about 0.8 eV, as often high as low. MgO's was about 3 eV too low, and that of an oxide of Al and Ti 1.5 eV too high. So a change in the barrier for electrons between insulators was no better than predicting none.", "caveats": ["By our own rule, a cell is partly crystallised if its cations' strongest Bragg peak is over half a perfect crystal's. Glassy ones have 0.15 to 0.4 of it, and some lie between.", "The hybrid's gaps of these glasses can miss those of real films by about 2 eV either way. Silica's is 9.9 eV against a measured 8.9 (Afanas'ev and Stesmans, 2000), and MgO's barriers on GaN are 2.3 eV for holes and 0.1 for electrons, against a measured 1.2 and 2.8 (Supardan and colleagues, 2019)."], "quench_ps": 13.8, "partly_crystallised": false, "strongest_bragg_peak_of_the_cations": 0.396, "barriers_ev": {"electrons": 1.747, "holes": -0.151}, "r2scan_gap_at_one_k_point_ev": 1.467, "largest_force_left_ev_angstrom": 0.559, "structure_from_learned_potential": {"lattice_angstrom": [[9.567, 5.524, 0.0], [-9.567, 5.524, 0.0], [0.0, 0.0, 51.659]], "sites_fractional": [["Ga", 0.0063, 0.5015, 0.5345], ["Ga", 0.1664, 0.838, 0.5446], ["Ga", 0.9911, 0.994, 0.547], ["Ga", 0.1678, 0.3309, 0.5463], ["Ga", 0.3341, 0.6727, 0.5428], ["Ga", 0.3406, 0.1732, 0.5449], ["Ga", 0.5021, 0.5025, 0.5343], ["Ga", 0.6646, 0.8288, 0.5436], ["Ga", 0.4969, 0.0009, 0.5441], ["Ga", 0.6734, 0.3573, 0.5421], ["Ga", 0.8172, 0.6467, 0.5424], ["Ga", 0.8283, 0.1741, 0.5469], ["N", 0.1693, 0.6728, 0.5299], ["N", 0.3314, 0.0027, 0.5311], ["N", 0.1647, 0.1628, 0.533], ["N", 0.3319, 0.5018, 0.5314], ["N", 0.5011, 0.8361, 0.5306], ["N", 0.5008, 0.3359, 0.5285], ["N", 0.6684, 0.6677, 0.5279], ["N", 0.8299, 0.0054, 0.5328], ["N", 0.6632, 0.1769, 0.5328], ["N", 0.843, 0.5015, 0.5268], ["N", 0.9898, 0.8243, 0.5332], ["N", 0.0023, 0.3313, 0.5315], ["Ga", 0.169, 0.6703, 0.4918], ["Ga", 0.3335, 0.0007, 0.4935], ["Ga", 0.1662, 0.1651, 0.4945], ["Ga", 0.3303, 0.4997, 0.4924], ["Ga", 0.5011, 0.8345, 0.4931], ["Ga", 0.4994, 0.3307, 0.4913], ["Ga", 0.669, 0.6693, 0.4909], ["Ga", 0.8337, 0.0012, 0.4944], ["Ga", 0.6664, 0.1676, 0.4941], ["Ga", 0.8328, 0.5001, 0.4903], ["Ga", 0.999, 0.8328, 0.4942], ["Ga", 0.9996, 0.3294, 0.4927], ["N", 0.0, 0.5, 0.4805], ["N", 0.1667, 0.8333, 0.4805], ["N", 0.0, 0.0, 0.4805], ["N", 0.1667, 0.3333, 0.4805], ["N", 0.3333, 0.6667, 0.4805], ["N", 0.3333, 0.1667, 0.4805], ["N", 0.5, 0.5, 0.4805], ["N", 0.6667, 0.8333, 0.4805], ["N", 0.5, 0.0, 0.4805], ["N", 0.6667, 0.3333, 0.4805], ["N", 0.8333, 0.6667, 0.4805], ["N", 0.8333, 0.1667, 0.4805], ["Ga", 0.0, 0.5, 0.4426], ["Ga", 0.1667, 0.8333, 0.4426], ["Ga", 0.0, 0.0, 0.4426], ["Ga", 0.1667, 0.3333, 0.4426], ["Ga", 0.3333, 0.6667, 0.4426], ["Ga", 0.3333, 0.1667, 0.4426], ["Ga", 0.5, 0.5, 0.4426], ["Ga", 0.6667, 0.8333, 0.4426], ["Ga", 0.5, 0.0, 0.4426], ["Ga", 0.6667, 0.3333, 0.4426], ["Ga", 0.8333, 0.6667, 0.4426], ["Ga", 0.8333, 0.1667, 0.4426], ["N", 0.1667, 0.6667, 0.4302], ["N", 0.3333, 1.0, 0.4302], ["N", 0.1667, 0.1667, 0.4302], ["N", 0.3333, 0.5, 0.4302], ["N", 0.5, 0.8333, 0.4302], ["N", 0.5, 0.3333, 0.4302], ["N", 0.6667, 0.6667, 0.4302], ["N", 0.8333, 1.0, 0.4302], ["N", 0.6667, 0.1667, 0.4302], ["N", 0.8333, 0.5, 0.4302], ["N", 0.0, 0.8333, 0.4302], ["N", 1.0, 0.3333, 0.4302], ["Ga", 0.1667, 0.6667, 0.3923], ["Ga", 0.3333, 1.0, 0.3923], ["Ga", 0.1667, 0.1667, 0.3923], ["Ga", 0.3333, 0.5, 0.3923], ["Ga", 0.5, 0.8333, 0.3923], ["Ga", 0.5, 0.3333, 0.3923], ["Ga", 0.6667, 0.6667, 0.3923], ["Ga", 0.8333, 1.0, 0.3923], ["Ga", 0.6667, 0.1667, 0.3923], ["Ga", 0.8333, 0.5, 0.3923], ["Ga", 0.0, 0.8333, 0.3923], ["Ga", 1.0, 0.3333, 0.3923], ["N", 0.0, 0.5, 0.3799], ["N", 0.1667, 0.8333, 0.3799], ["N", 0.0, 0.0, 0.3799], ["N", 0.1667, 0.3333, 0.3799], ["N", 0.3333, 0.6667, 0.3799], ["N", 0.3333, 0.1667, 0.3799], ["N", 0.5, 0.5, 0.3799], ["N", 0.6667, 0.8333, 0.3799], ["N", 0.5, 0.0, 0.3799], ["N", 0.6667, 0.3333, 0.3799], ["N", 0.8333, 0.6667, 0.3799], ["N", 0.8333, 0.1667, 0.3799], ["Ga", 0.0, 0.5, 0.342], ["Ga", 0.1667, 0.8333, 0.342], ["Ga", 0.0, 0.0, 0.342], ["Ga", 0.1667, 0.3333, 0.342], ["Ga", 0.3333, 0.6667, 0.342], ["Ga", 0.3333, 0.1667, 0.342], ["Ga", 0.5, 0.5, 0.342], ["Ga", 0.6667, 0.8333, 0.342], ["Ga", 0.5, 0.0, 0.342], ["Ga", 0.6667, 0.3333, 0.342], ["Ga", 0.8333, 0.6667, 0.342], ["Ga", 0.8333, 0.1667, 0.342], ["N", 0.1667, 0.6667, 0.3296], ["N", 0.3333, 1.0, 0.3296], ["N", 0.1667, 0.1667, 0.3296], ["N", 0.3333, 0.5, 0.3296], ["N", 0.5, 0.8333, 0.3296], ["N", 0.5, 0.3333, 0.3296], ["N", 0.6667, 0.6667, 0.3296], ["N", 0.8333, 1.0, 0.3296], ["N", 0.6667, 0.1667, 0.3296], ["N", 0.8333, 0.5, 0.3296], ["N", 0.0, 0.8333, 0.3296], ["N", 1.0, 0.3333, 0.3296], ["H", 0.3333, 1.0, 0.3099], ["H", 0.1667, 0.1667, 0.3099], ["H", 0.3333, 0.5, 0.3099], ["H", 0.5, 0.8333, 0.3099], ["H", 0.6667, 0.6667, 0.3099], ["H", 0.6667, 0.1667, 0.3099], ["H", 0.8333, 0.5, 0.3099], ["H", 0.0, 0.8333, 0.3099], ["H", 1.0, 0.3333, 0.3099], ["Ga", 0.0021, 0.5021, 0.9992], ["Ga", 0.1647, 0.8272, 0.0004], ["Ga", 0.0028, 0.9934, 0.0022], ["Ga", 0.1478, 0.313, 0.9984], ["Ga", 0.3262, 0.664, 0.9962], ["Ga", 0.3369, 0.1691, 0.9998], ["Ga", 0.4983, 0.4927, 0.9973], ["Ga", 0.6724, 0.8417, 0.9977], ["Ga", 0.4972, 0.9974, 0.006], ["Ga", 0.663, 0.3337, 0.9997], ["Ga", 0.8322, 0.6644, 0.0079], ["Ga", 0.8283, 0.1719, 0.001], ["N", 0.1678, 0.6645, 0.0132], ["N", 0.3306, 0.9979, 0.0125], ["N", 0.1677, 0.1611, 0.013], ["N", 0.3253, 0.4915, 0.0085], ["N", 0.4997, 0.8293, 0.0108], ["N", 0.5001, 0.3341, 0.0134], ["N", 0.6644, 0.669, 0.0109], ["N", 0.8365, 0.0047, 0.0124], ["N", 0.6614, 0.1664, 0.0133], ["N", 0.8324, 0.4971, 0.0129], ["N", 0.0003, 0.8285, 0.0145], ["N", 0.9961, 0.3338, 0.0127], ["Ga", 0.1672, 0.666, 0.0501], ["Ga", 0.3316, 0.0003, 0.0508], ["Ga", 0.1676, 0.1672, 0.0504], ["Ga", 0.3316, 0.4985, 0.0482], ["Ga", 0.4993, 0.8304, 0.0501], ["Ga", 0.5001, 0.3338, 0.0503], ["Ga", 0.6636, 0.6666, 0.0503], ["Ga", 0.8336, 0.0007, 0.0501], ["Ga", 0.6674, 0.168, 0.0512], ["Ga", 0.8338, 0.4974, 0.051], ["Ga", 0.0019, 0.8344, 0.052], ["Ga", 0.0006, 0.334, 0.0502], ["N", 0.0, 0.5, 0.0627], ["N", 0.1667, 0.8333, 0.0627], ["N", 0.0, 0.0, 0.0627], ["N", 0.1667, 0.3333, 0.0627], ["N", 0.3333, 0.6667, 0.0627], ["N", 0.3333, 0.1667, 0.0627], ["N", 0.5, 0.5, 0.0627], ["N", 0.6667, 0.8333, 0.0627], ["N", 0.5, 0.0, 0.0627], ["N", 0.6667, 0.3333, 0.0627], ["N", 0.8333, 0.6667, 0.0627], ["N", 0.8333, 0.1667, 0.0627], ["Ga", 0.0, 0.5, 0.1005], ["Ga", 0.1667, 0.8333, 0.1005], ["Ga", 0.0, 0.0, 0.1005], ["Ga", 0.1667, 0.3333, 0.1005], ["Ga", 0.3333, 0.6667, 0.1005], ["Ga", 0.3333, 0.1667, 0.1005], ["Ga", 0.5, 0.5, 0.1005], ["Ga", 0.6667, 0.8333, 0.1005], ["Ga", 0.5, 0.0, 0.1005], ["Ga", 0.6667, 0.3333, 0.1005], ["Ga", 0.8333, 0.6667, 0.1005], ["Ga", 0.8333, 0.1667, 0.1005], ["N", 0.1667, 0.6667, 0.1129], ["N", 0.3333, 1.0, 0.1129], ["N", 0.1667, 0.1667, 0.1129], ["N", 0.3333, 0.5, 0.1129], ["N", 0.5, 0.8333, 0.1129], ["N", 0.5, 0.3333, 0.1129], ["N", 0.6667, 0.6667, 0.1129], ["N", 0.8333, 1.0, 0.1129], ["N", 0.6667, 0.1667, 0.1129], ["N", 0.8333, 0.5, 0.1129], ["N", 0.0, 0.8333, 0.1129], ["N", 1.0, 0.3333, 0.1129], ["Ga", 0.1667, 0.6667, 0.1508], ["Ga", 0.3333, 1.0, 0.1508], ["Ga", 0.1667, 0.1667, 0.1508], ["Ga", 0.3333, 0.5, 0.1508], ["Ga", 0.5, 0.8333, 0.1508], ["Ga", 0.5, 0.3333, 0.1508], ["Ga", 0.6667, 0.6667, 0.1508], ["Ga", 0.8333, 1.0, 0.1508], ["Ga", 0.6667, 0.1667, 0.1508], ["Ga", 0.8333, 0.5, 0.1508], ["Ga", 0.0, 0.8333, 0.1508], ["Ga", 1.0, 0.3333, 0.1508], ["N", 0.0, 0.5, 0.1632], ["N", 0.1667, 0.8333, 0.1632], ["N", 0.0, 0.0, 0.1632], ["N", 0.1667, 0.3333, 0.1632], ["N", 0.3333, 0.6667, 0.1632], ["N", 0.3333, 0.1667, 0.1632], ["N", 0.5, 0.5, 0.1632], ["N", 0.6667, 0.8333, 0.1632], ["N", 0.5, 0.0, 0.1632], ["N", 0.6667, 0.3333, 0.1632], ["N", 0.8333, 0.6667, 0.1632], ["N", 0.8333, 0.1667, 0.1632], ["Ga", 0.0, 0.5, 0.2011], ["Ga", 0.1667, 0.8333, 0.2011], ["Ga", 0.0, 0.0, 0.2011], ["Ga", 0.1667, 0.3333, 0.2011], ["Ga", 0.3333, 0.6667, 0.2011], ["Ga", 0.3333, 0.1667, 0.2011], ["Ga", 0.5, 0.5, 0.2011], ["Ga", 0.6667, 0.8333, 0.2011], ["Ga", 0.5, 0.0, 0.2011], ["Ga", 0.6667, 0.3333, 0.2011], ["Ga", 0.8333, 0.6667, 0.2011], ["Ga", 0.8333, 0.1667, 0.2011], ["N", 0.1667, 0.6667, 0.2135], ["N", 0.3333, 1.0, 0.2135], ["N", 0.1667, 0.1667, 0.2135], ["N", 0.3333, 0.5, 0.2135], ["N", 0.5, 0.8333, 0.2135], ["N", 0.5, 0.3333, 0.2135], ["N", 0.6667, 0.6667, 0.2135], ["N", 0.8333, 1.0, 0.2135], ["N", 0.6667, 0.1667, 0.2135], ["N", 0.8333, 0.5, 0.2135], ["N", 0.0, 0.8333, 0.2135], ["N", 1.0, 0.3333, 0.2135], ["H", 0.3333, 1.0, 0.2332], ["H", 0.1667, 0.1667, 0.2332], ["H", 0.3333, 0.5, 0.2332], ["H", 0.5, 0.8333, 0.2332], ["H", 0.6667, 0.6667, 0.2332], ["H", 0.6667, 0.1667, 0.2332], ["H", 0.8333, 0.5, 0.2332], ["H", 0.0, 0.8333, 0.2332], ["H", 1.0, 0.3333, 0.2332], ["Ta", 0.1378, 0.6773, 0.9399], ["O", 0.5387, 0.74, 0.7939], ["O", 0.6896, 0.1149, 0.8737], ["O", 0.3849, 0.0, 0.6258], ["Ba", 0.2152, 0.3361, 0.6737], ["O", 0.3786, 0.2951, 0.915], ["Ta", 0.5151, 0.2953, 0.9392], ["Ba", 0.9467, 0.7245, 0.6054], ["O", 0.6707, 0.334, 0.849], ["O", 0.4761, 0.8036, 0.6183], ["Ba", 0.8359, 0.5841, 0.8247], ["O", 0.7145, 0.78, 0.6487], ["O", 0.1931, 0.4518, 0.755], ["Ta", 0.8949, 0.0592, 0.9543], ["Ba", 0.1817, 0.0127, 0.9312], ["O", 0.5348, 0.6457, 0.9106], ["O", 0.7114, 0.884, 0.9628], ["Ba", 0.8412, 0.885, 0.7835], ["O", 0.264, 0.8324, 0.9191], ["O", 0.9786, 0.2499, 0.8564], ["O", 0.3157, 0.4907, 0.8255], ["Ba", 0.1171, 0.7613, 0.8763], ["O", 0.7208, 0.5023, 0.5689], ["O", 0.9519, 0.8575, 0.824], ["Ta", 0.5037, 0.5933, 0.8158], ["O", 0.1594, 0.5262, 0.6932], ["O", 0.1813, 0.834, 0.58], ["O", 0.1806, 0.3477, 0.5812], ["Ta", 0.6998, 0.7036, 0.718], ["O", 0.8792, 0.4648, 0.7865], ["Ba", 0.4346, 0.1165, 0.8738], ["O", 0.0715, 0.8473, 0.7606], ["O", 0.484, 0.9785, 0.5793], ["O", 0.1372, 0.5358, 0.9165], ["O", 0.8381, 0.4961, 0.6339], ["Ba", 0.7493, 0.9581, 0.6069], ["O", 0.6641, 0.4372, 0.918], ["O", 0.5586, 0.476, 0.8003], ["O", 0.4108, 0.5005, 0.6433], ["Ba", 0.2286, 0.0275, 0.7275], ["Ba", 0.9475, 0.0061, 0.8652], ["Ba", 0.0316, 0.6242, 0.6692], ["Ba", 0.9251, 0.9744, 0.6723], ["O", 0.3132, 0.6791, 0.9613], ["Ta", 0.2774, 0.978, 0.6557], ["O", 0.1596, 0.0032, 0.8796], ["O", 0.9783, 0.953, 0.9671], ["O", 0.9754, 0.9714, 0.5821], ["Ba", 0.9343, 0.6066, 0.7494], ["O", 0.1488, 0.8167, 0.9661], ["O", 0.289, 0.8763, 0.6834], ["O", 0.3993, 0.2242, 0.5782], ["Ba", 0.3011, 0.4577, 0.9391], ["O", 0.7119, 0.6481, 0.7509], ["O", 0.017, 0.1941, 0.6396], ["O", 0.806, 0.1622, 0.9654], ["O", 0.3546, 0.7891, 0.8678], ["Ba", 0.5455, 0.4826, 0.8813], ["O", 0.7694, 0.1839, 0.8193], ["Ba", 0.1907, 0.0174, 0.8005], ["O", 0.0759, 0.231, 0.9656], ["Ta", 0.3325, 0.8189, 0.6015], ["Ba", 0.5916, 0.2502, 0.7973], ["O", 0.088, 0.8998, 0.6472], ["O", 0.9037, 0.0472, 0.9196], ["O", 0.3794, 0.1875, 0.7622], ["Ba", 0.3056, 0.6513, 0.729], ["Ba", 0.6467, 0.5283, 0.6572], ["O", 0.6505, 0.7662, 0.5761], ["Ba", 0.525, 0.912, 0.8338], ["O", 0.3604, 0.1849, 0.9652], ["Ba", 0.0475, 0.3595, 0.8011], ["Ba", 0.7436, 0.6776, 0.939], ["Ba", 0.1869, 0.4954, 0.8691], ["Ba", 0.9886, 0.2213, 0.737], ["O", 0.1901, 0.7139, 0.6268], ["O", 0.9815, 0.6704, 0.9232], ["O", 0.9552, 0.4762, 0.8534], ["Ba", 0.0155, 0.3823, 0.6118], ["O", 0.1079, 0.1449, 0.7089], ["O", 0.5103, 0.5969, 0.7082], ["O", 0.8181, 0.2067, 0.5816], ["O", 0.6196, 0.6715, 0.8438], ["Ta", 0.8078, 0.2664, 0.8518], ["Ba", 0.4454, 0.5534, 0.5968], ["Ba", 0.4123, 0.4142, 0.7564], ["O", 0.306, 0.6694, 0.578], ["O", 0.4087, 0.0486, 0.8237], ["Ba", 0.5944, 0.2228, 0.6018], ["O", 0.335, 0.157, 0.6657], ["O", 0.8171, 0.6619, 0.6983], ["Ba", 0.5046, 0.8602, 0.9134], ["O", 0.5217, 0.4851, 0.9627], ["O", 0.0122, 0.1367, 0.779], ["Ba", 0.1809, 0.1452, 0.6071], ["O", 0.0105, 0.5148, 0.9645], ["Ba", 0.4616, 0.7283, 0.6629], ["O", 0.6676, 0.3354, 0.9651], ["O", 0.5172, 0.1441, 0.9245], ["O", 0.7602, 0.8917, 0.7168], ["Ba", 0.8444, 0.3541, 0.9281]]}, "structure_after_r2scan": {"lattice_angstrom": [[9.567, 5.524, 0.0], [-9.567, 5.524, 0.0], [0.0, 0.0, 51.659]], "sites_fractional": [["Ga", 0.007, 0.5015, 0.5353], ["Ga", 0.167, 0.8372, 0.5457], ["Ga", 0.9924, 0.9956, 0.547], ["Ga", 0.1696, 0.3326, 0.5468], ["Ga", 0.3354, 0.6725, 0.5434], ["Ga", 0.3411, 0.1729, 0.5451], ["Ga", 0.5043, 0.5022, 0.5363], ["Ga", 0.6654, 0.8284, 0.5436], ["Ga", 0.498, 0.0002, 0.5444], ["Ga", 0.6737, 0.3563, 0.542], ["Ga", 0.8181, 0.6477, 0.5427], ["Ga", 0.8295, 0.1752, 0.5469], ["N", 0.1704, 0.6726, 0.5303], ["N", 0.3318, 0.0017, 0.5315], ["N", 0.1661, 0.1642, 0.533], ["N", 0.3344, 0.5025, 0.5317], ["N", 0.5017, 0.8357, 0.5307], ["N", 0.5014, 0.3358, 0.5286], ["N", 0.669, 0.6672, 0.528], ["N", 0.8302, 0.0055, 0.5328], ["N", 0.6637, 0.1764, 0.5326], ["N", 0.8438, 0.502, 0.5272], ["N", 0.9916, 0.8251, 0.5334], ["N", 0.0034, 0.3317, 0.5315], ["Ga", 0.1692, 0.6704, 0.4923], ["Ga", 0.3334, 0.0006, 0.4939], ["Ga", 0.1664, 0.1655, 0.4947], ["Ga", 0.3314, 0.4999, 0.493], ["Ga", 0.501, 0.8344, 0.4933], ["Ga", 0.4993, 0.3314, 0.4916], ["Ga", 0.6684, 0.6686, 0.4913], ["Ga", 0.8335, 0.0013, 0.4945], ["Ga", 0.6662, 0.1674, 0.4942], ["Ga", 0.8332, 0.5004, 0.4906], ["Ga", 0.9991, 0.8327, 0.4946], ["Ga", 0.9999, 0.3297, 0.493], ["N", 0.0, 0.5, 0.4805], ["N", 0.1667, 0.8333, 0.4805], ["N", 0.0, 0.0, 0.4805], ["N", 0.1667, 0.3333, 0.4805], ["N", 0.3333, 0.6667, 0.4805], ["N", 0.3333, 0.1667, 0.4805], ["N", 0.5, 0.5, 0.4805], ["N", 0.6667, 0.8333, 0.4805], ["N", 0.5, 0.0, 0.4805], ["N", 0.6667, 0.3333, 0.4805], ["N", 0.8333, 0.6667, 0.4805], ["N", 0.8333, 0.1667, 0.4805], ["Ga", 0.0, 0.5, 0.4426], ["Ga", 0.1667, 0.8333, 0.4426], ["Ga", 0.0, 0.0, 0.4426], ["Ga", 0.1667, 0.3333, 0.4426], ["Ga", 0.3333, 0.6667, 0.4426], ["Ga", 0.3333, 0.1667, 0.4426], ["Ga", 0.5, 0.5, 0.4426], ["Ga", 0.6667, 0.8333, 0.4426], ["Ga", 0.5, 0.0, 0.4426], ["Ga", 0.6667, 0.3333, 0.4426], ["Ga", 0.8333, 0.6667, 0.4426], ["Ga", 0.8333, 0.1667, 0.4426], ["N", 0.1667, 0.6667, 0.4302], ["N", 0.3333, 1.0, 0.4302], ["N", 0.1667, 0.1667, 0.4302], ["N", 0.3333, 0.5, 0.4302], ["N", 0.5, 0.8333, 0.4302], ["N", 0.5, 0.3333, 0.4302], ["N", 0.6667, 0.6667, 0.4302], ["N", 0.8333, 1.0, 0.4302], ["N", 0.6667, 0.1667, 0.4302], ["N", 0.8333, 0.5, 0.4302], ["N", 0.0, 0.8333, 0.4302], ["N", 1.0, 0.3333, 0.4302], ["Ga", 0.1667, 0.6667, 0.3923], ["Ga", 0.3333, 1.0, 0.3923], ["Ga", 0.1667, 0.1667, 0.3923], ["Ga", 0.3333, 0.5, 0.3923], ["Ga", 0.5, 0.8333, 0.3923], ["Ga", 0.5, 0.3333, 0.3923], ["Ga", 0.6667, 0.6667, 0.3923], ["Ga", 0.8333, 1.0, 0.3923], ["Ga", 0.6667, 0.1667, 0.3923], ["Ga", 0.8333, 0.5, 0.3923], ["Ga", 0.0, 0.8333, 0.3923], ["Ga", 1.0, 0.3333, 0.3923], ["N", 0.0, 0.5, 0.3799], ["N", 0.1667, 0.8333, 0.3799], ["N", 0.0, 0.0, 0.3799], ["N", 0.1667, 0.3333, 0.3799], ["N", 0.3333, 0.6667, 0.3799], ["N", 0.3333, 0.1667, 0.3799], ["N", 0.5, 0.5, 0.3799], ["N", 0.6667, 0.8333, 0.3799], ["N", 0.5, 0.0, 0.3799], ["N", 0.6667, 0.3333, 0.3799], ["N", 0.8333, 0.6667, 0.3799], ["N", 0.8333, 0.1667, 0.3799], ["Ga", 0.0, 0.5, 0.342], ["Ga", 0.1667, 0.8333, 0.342], ["Ga", 0.0, 0.0, 0.342], ["Ga", 0.1667, 0.3333, 0.342], ["Ga", 0.3333, 0.6667, 0.342], ["Ga", 0.3333, 0.1667, 0.342], ["Ga", 0.5, 0.5, 0.342], ["Ga", 0.6667, 0.8333, 0.342], ["Ga", 0.5, 0.0, 0.342], ["Ga", 0.6667, 0.3333, 0.342], ["Ga", 0.8333, 0.6667, 0.342], ["Ga", 0.8333, 0.1667, 0.342], ["N", 0.1667, 0.6667, 0.3296], ["N", 0.3333, 1.0, 0.3296], ["N", 0.1667, 0.1667, 0.3296], ["N", 0.3333, 0.5, 0.3296], ["N", 0.5, 0.8333, 0.3296], ["N", 0.5, 0.3333, 0.3296], ["N", 0.6667, 0.6667, 0.3296], ["N", 0.8333, 1.0, 0.3296], ["N", 0.6667, 0.1667, 0.3296], ["N", 0.8333, 0.5, 0.3296], ["N", 0.0, 0.8333, 0.3296], ["N", 1.0, 0.3333, 0.3296], ["H", 0.3333, 1.0, 0.3099], ["H", 0.1667, 0.1667, 0.3099], ["H", 0.3333, 0.5, 0.3099], ["H", 0.5, 0.8333, 0.3099], ["H", 0.6667, 0.6667, 0.3099], ["H", 0.6667, 0.1667, 0.3099], ["H", 0.8333, 0.5, 0.3099], ["H", 0.0, 0.8333, 0.3099], ["H", 1.0, 0.3333, 0.3099], ["Ga", 0.0026, 0.504, 0.999], ["Ga", 0.1653, 0.8291, 1.0], ["Ga", 0.0033, 0.9959, 0.0018], ["Ga", 0.1489, 0.3158, 0.9984], ["Ga", 0.3258, 0.6657, 0.9963], ["Ga", 0.3377, 0.1726, 0.9991], ["Ga", 0.4986, 0.4957, 0.9969], ["Ga", 0.674, 0.845, 0.9975], ["Ga", 0.4978, 0.9994, 0.0054], ["Ga", 0.6626, 0.3356, 0.9987], ["Ga", 0.8331, 0.6661, 0.0072], ["Ga", 0.8292, 0.1746, 0.0009], ["N", 0.168, 0.6669, 0.0132], ["N", 0.3314, 0.0007, 0.0122], ["N", 0.1683, 0.1634, 0.0129], ["N", 0.3258, 0.4937, 0.0088], ["N", 0.5003, 0.8314, 0.0107], ["N", 0.501, 0.3369, 0.0131], ["N", 0.6655, 0.6716, 0.0109], ["N", 0.8374, 0.0074, 0.0126], ["N", 0.6618, 0.1688, 0.013], ["N", 0.8321, 0.4982, 0.0127], ["N", 0.001, 0.8309, 0.0142], ["N", 0.997, 0.336, 0.0128], ["Ga", 0.1672, 0.6663, 0.05], ["Ga", 0.3317, 0.0006, 0.0504], ["Ga", 0.1677, 0.1674, 0.0502], ["Ga", 0.3314, 0.4985, 0.0481], ["Ga", 0.4994, 0.8308, 0.0498], ["Ga", 0.5002, 0.3341, 0.0499], ["Ga", 0.6638, 0.6669, 0.05], ["Ga", 0.8338, 0.0011, 0.05], ["Ga", 0.6673, 0.1683, 0.0509], ["Ga", 0.8336, 0.4976, 0.0506], ["Ga", 0.0018, 0.8345, 0.0516], ["Ga", 0.0007, 0.3342, 0.0501], ["N", 0.0, 0.5, 0.0627], ["N", 0.1667, 0.8333, 0.0627], ["N", 0.0, 0.0, 0.0627], ["N", 0.1667, 0.3333, 0.0627], ["N", 0.3333, 0.6667, 0.0627], ["N", 0.3333, 0.1667, 0.0627], ["N", 0.5, 0.5, 0.0627], ["N", 0.6667, 0.8333, 0.0627], ["N", 0.5, 0.0, 0.0627], ["N", 0.6667, 0.3333, 0.0627], ["N", 0.8333, 0.6667, 0.0627], ["N", 0.8333, 0.1667, 0.0627], ["Ga", 0.0, 0.5, 0.1005], ["Ga", 0.1667, 0.8333, 0.1005], ["Ga", 0.0, 0.0, 0.1005], ["Ga", 0.1667, 0.3333, 0.1005], ["Ga", 0.3333, 0.6667, 0.1005], ["Ga", 0.3333, 0.1667, 0.1005], ["Ga", 0.5, 0.5, 0.1005], ["Ga", 0.6667, 0.8333, 0.1005], ["Ga", 0.5, 0.0, 0.1005], ["Ga", 0.6667, 0.3333, 0.1005], ["Ga", 0.8333, 0.6667, 0.1005], ["Ga", 0.8333, 0.1667, 0.1005], ["N", 0.1667, 0.6667, 0.1129], ["N", 0.3333, 1.0, 0.1129], ["N", 0.1667, 0.1667, 0.1129], ["N", 0.3333, 0.5, 0.1129], ["N", 0.5, 0.8333, 0.1129], ["N", 0.5, 0.3333, 0.1129], ["N", 0.6667, 0.6667, 0.1129], ["N", 0.8333, 1.0, 0.1129], ["N", 0.6667, 0.1667, 0.1129], ["N", 0.8333, 0.5, 0.1129], ["N", 0.0, 0.8333, 0.1129], ["N", 1.0, 0.3333, 0.1129], ["Ga", 0.1667, 0.6667, 0.1508], ["Ga", 0.3333, 1.0, 0.1508], ["Ga", 0.1667, 0.1667, 0.1508], ["Ga", 0.3333, 0.5, 0.1508], ["Ga", 0.5, 0.8333, 0.1508], ["Ga", 0.5, 0.3333, 0.1508], ["Ga", 0.6667, 0.6667, 0.1508], ["Ga", 0.8333, 1.0, 0.1508], ["Ga", 0.6667, 0.1667, 0.1508], ["Ga", 0.8333, 0.5, 0.1508], ["Ga", 0.0, 0.8333, 0.1508], ["Ga", 1.0, 0.3333, 0.1508], ["N", 0.0, 0.5, 0.1632], ["N", 0.1667, 0.8333, 0.1632], ["N", 0.0, 0.0, 0.1632], ["N", 0.1667, 0.3333, 0.1632], ["N", 0.3333, 0.6667, 0.1632], ["N", 0.3333, 0.1667, 0.1632], ["N", 0.5, 0.5, 0.1632], ["N", 0.6667, 0.8333, 0.1632], ["N", 0.5, 0.0, 0.1632], ["N", 0.6667, 0.3333, 0.1632], ["N", 0.8333, 0.6667, 0.1632], ["N", 0.8333, 0.1667, 0.1632], ["Ga", 0.0, 0.5, 0.2011], ["Ga", 0.1667, 0.8333, 0.2011], ["Ga", 0.0, 0.0, 0.2011], ["Ga", 0.1667, 0.3333, 0.2011], ["Ga", 0.3333, 0.6667, 0.2011], ["Ga", 0.3333, 0.1667, 0.2011], ["Ga", 0.5, 0.5, 0.2011], ["Ga", 0.6667, 0.8333, 0.2011], ["Ga", 0.5, 0.0, 0.2011], ["Ga", 0.6667, 0.3333, 0.2011], ["Ga", 0.8333, 0.6667, 0.2011], ["Ga", 0.8333, 0.1667, 0.2011], ["N", 0.1667, 0.6667, 0.2135], ["N", 0.3333, 1.0, 0.2135], ["N", 0.1667, 0.1667, 0.2135], ["N", 0.3333, 0.5, 0.2135], ["N", 0.5, 0.8333, 0.2135], ["N", 0.5, 0.3333, 0.2135], ["N", 0.6667, 0.6667, 0.2135], ["N", 0.8333, 1.0, 0.2135], ["N", 0.6667, 0.1667, 0.2135], ["N", 0.8333, 0.5, 0.2135], ["N", 0.0, 0.8333, 0.2135], ["N", 1.0, 0.3333, 0.2135], ["H", 0.3333, 1.0, 0.2332], ["H", 0.1667, 0.1667, 0.2332], ["H", 0.3333, 0.5, 0.2332], ["H", 0.5, 0.8333, 0.2332], ["H", 0.6667, 0.6667, 0.2332], ["H", 0.6667, 0.1667, 0.2332], ["H", 0.8333, 0.5, 0.2332], ["H", 0.0, 0.8333, 0.2332], ["H", 1.0, 0.3333, 0.2332], ["Ta", 0.1369, 0.6787, 0.9396], ["O", 0.4635, 0.6891, 0.7882], ["O", 0.6603, 0.0882, 0.8733], ["O", 0.3889, 0.0071, 0.6237], ["Ba", 0.2162, 0.3407, 0.6758], ["O", 0.3758, 0.3054, 0.9143], ["Ta", 0.512, 0.301, 0.9377], ["Ba", 0.9262, 0.7299, 0.6074], ["O", 0.6424, 0.3007, 0.8456], ["O", 0.4786, 0.8063, 0.6201], ["Ba", 0.8108, 0.5526, 0.8253], ["O", 0.7645, 0.7766, 0.6402], ["O", 0.157, 0.4065, 0.7551], ["Ta", 0.8977, 0.0669, 0.9539], ["Ba", 0.1838, 0.0147, 0.9308], ["O", 0.5635, 0.671, 0.9078], ["O", 0.7155, 0.8914, 0.9629], ["Ba", 0.788, 0.8646, 0.7948], ["O", 0.2619, 0.8305, 0.9184], ["O", 0.95, 0.2189, 0.8533], ["O", 0.2797, 0.4534, 0.8264], ["Ba", 0.1052, 0.7534, 0.8755], ["O", 0.7156, 0.5006, 0.5688], ["O", 0.9367, 0.8273, 0.8263], ["Ta", 0.4528, 0.55, 0.81], ["O", 0.191, 0.5641, 0.6923], ["O", 0.1808, 0.8315, 0.5809], ["O", 0.1819, 0.3532, 0.5815], ["Ta", 0.702, 0.7191, 0.7215], ["O", 0.8508, 0.435, 0.788], ["Ba", 0.4171, 0.1143, 0.8707], ["O", 0.1111, 0.7991, 0.757], ["O", 0.4907, 0.9793, 0.5795], ["O", 0.1312, 0.5331, 0.9169], ["O", 0.8429, 0.4984, 0.6354], ["Ba", 0.7466, 0.9609, 0.6066], ["O", 0.6603, 0.4437, 0.9168], ["O", 0.4961, 0.4286, 0.7931], ["O", 0.4123, 0.5109, 0.6466], ["Ba", 0.2334, 0.9909, 0.7246], ["Ba", 0.9378, 0.9911, 0.8659], ["Ba", 0.0392, 0.641, 0.6696], ["Ba", 0.9243, 0.9727, 0.6705], ["O", 0.3089, 0.6786, 0.9616], ["Ta", 0.2939, 0.0002, 0.6543], ["O", 0.1474, 0.9946, 0.881], ["O", 0.9817, 0.9609, 0.9668], ["O", 0.9772, 0.979, 0.5819], ["Ba", 0.9062, 0.5791, 0.7499], ["O", 0.1495, 0.8197, 0.9658], ["O", 0.3217, 0.9071, 0.6814], ["O", 0.3984, 0.2249, 0.5782], ["Ba", 0.2977, 0.4612, 0.939], ["O", 0.7384, 0.6896, 0.7552], ["O", 0.02, 0.2004, 0.6411], ["O", 0.809, 0.1693, 0.9653], ["O", 0.3286, 0.7545, 0.8665], ["Ba", 0.5397, 0.494, 0.8797], ["O", 0.7338, 0.1378, 0.8182], ["Ba", 0.1632, 0.9722, 0.7958], ["O", 0.0792, 0.2387, 0.9654], ["Ta", 0.3365, 0.8219, 0.6022], ["Ba", 0.564, 0.2211, 0.7951], ["O", 0.1015, 0.9132, 0.6485], ["O", 0.9076, 0.0594, 0.9192], ["O", 0.3713, 0.1516, 0.7591], ["Ba", 0.2807, 0.6384, 0.7398], ["Ba", 0.6481, 0.5347, 0.6591], ["O", 0.6537, 0.7663, 0.5761], ["Ba", 0.4808, 0.8743, 0.8305], ["O", 0.3597, 0.1933, 0.9646], ["Ba", 0.0175, 0.3188, 0.8002], ["Ba", 0.7465, 0.6842, 0.9389], ["Ba", 0.1523, 0.4663, 0.8685], ["Ba", 0.9631, 0.1601, 0.7376], ["O", 0.2008, 0.7155, 0.6283], ["O", 0.9782, 0.6702, 0.9234], ["O", 0.9176, 0.4397, 0.856], ["Ba", 0.0159, 0.3904, 0.6127], ["O", 0.1279, 0.1393, 0.7103], ["O", 0.5126, 0.6055, 0.7131], ["O", 0.8208, 0.2138, 0.5812], ["O", 0.5937, 0.6427, 0.8342], ["Ta", 0.7768, 0.2314, 0.8503], ["Ba", 0.4501, 0.5633, 0.5999], ["Ba", 0.3677, 0.3606, 0.7485], ["O", 0.3125, 0.6731, 0.5786], ["O", 0.3755, 0.0192, 0.8234], ["Ba", 0.5991, 0.2314, 0.6018], ["O", 0.3556, 0.1837, 0.6615], ["O", 0.8083, 0.6676, 0.701], ["Ba", 0.5038, 0.8669, 0.9091], ["O", 0.5203, 0.494, 0.9623], ["O", 0.9875, 0.0865, 0.7808], ["Ba", 0.1814, 0.1525, 0.6073], ["O", 0.0076, 0.517, 0.9646], ["Ba", 0.4237, 0.7257, 0.6673], ["O", 0.6639, 0.3402, 0.9642], ["O", 0.5085, 0.1483, 0.923], ["O", 0.7598, 0.9048, 0.7148], ["Ba", 0.8431, 0.3631, 0.9272]]}, "definitions": "The barrier for holes is the channel's valence edge less the insulator's, and that for electrons is the insulator's conduction edge less the channel's. By our own rule, the glass's valence edge passes over one filled level for every 20 anions, which in oxides usually puts it 0.2 to 0.7 eV under the highest, and with nitrogen can put it further. Its conduction edge passes over up to as many empty levels that are spread over fewer than ten atoms.", "run_times": ["r²SCAN and HSE06 on the channel's crystal (4 atoms): 11 s on 16 vCPUs (Intel Xeon).", "melt, quench and vibrations of the glass with PET-MAD, 6 runs (92 atoms): 702 to 2,496 s each on 4 vCPUs (AMD EPYC, Intel Xeon).", "r²SCAN relaxation of the glass in the DFT code, 6 runs (92 atoms): 382 to 1,704 s each on 16 vCPUs (Intel Xeon).", "levels of the glass in the DFT code, once with HSE06 and twice with dielectric-dependent PBE0, 6 runs (92 atoms): 445 to 846 s each on 16 vCPUs (Intel Xeon).", "melt and quench of the insulator on the channel with PET-MAD, 10 runs (269 atoms): 877 to 1,383 s each on 16 vCPUs (AMD EPYC, Intel Xeon).", "r²SCAN relaxation of the stack in the DFT code, 10 runs (359 atoms): 505 to 1,134 s each on 16 vCPUs (Intel Xeon)."]}